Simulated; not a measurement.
{"formula": "RbMgMnCl6", "space_group": "C2", "property": "orbital make-up of the electronic states", "method": {"name": "r²SCAN+U+rVV10 (U = 1.7 eV on Mn), with Löwdin's projections of the states", "program": "our DFT code", "known_error": "In our tests on eleven compounds of Cr to Ni, VASP's U, which acts on other orbitals than our DFT code's, gave the d states 1 to 9 points more of the valence edge, in one made the lowest empty state another band's, and moved the d states' centre up by up to 0.4 eV and the anion's p down by up to 0.6 in the five where those were compared, while another choice of orbitals often changes a share by 10 to 60% of itself."}, "notes": ["Our DFT code projects the states on free atoms' orbitals, made orthogonal by Löwdin's method, and our own script averages over energy, so counts and shares are approximate.", "A shell's centre is the mean energy of the middle 80% of its filled states, over all its element's atoms, and its marks are the means around their 10% and 90% points. Its count includes its share of the bonds, so a formally empty shell has one too.", "Energies are from the valence-band top, and states are counted down to −12 eV, or −17 for Rb 4p and Cl 3p. A shell may have gaps between its marks, so its centre is a mean and needn't be a level. Weight in a distant band can pull a mark far out, and the centre too.", "The U lowers the filled states of the shell that it acts on and raises the empty ones, so these figures depend on its size.", "The shares of the highest filled and the lowest empty state are means over any states that are degenerate with them. Those within 0.3 eV can differ, since a flatter band nearby can outweigh that state.", "The rest of the states lies in shells that aren't named, such as most elements' outer s, or in no orbital, as between the atoms. Most metals' empty p shells aren't projected on, so their neighbours' counts and shares take in part of that weight.", "These states are calculated without spin–orbit coupling, which would split Rb 4p.", "The remaining notes are on the crystal's structure and ground state.", "In our tests on five chlorides and bromides, the gap in r²SCAN with a U was up to 1.5 eV too narrow.", "r²SCAN+U+rVV10 can choose the wrong magnetic order, or give one to a crystal that really has none."], "caution": "The crystal's structure or ground state is in some doubt; see the notes after the results.", "structure": {"cell": {"a": 6.524, "b": 10.646, "c": 7.269, "beta": 92.59}, "sites": [["Rb", "2a", 0, 0, 0], ["Mg", "2b", 0, 0.6712, 0.5], ["Mn", "2b", 0, 0.3265, 0.5], ["Cl", "4c", 0.131, 0.4854, 0.6881], ["Cl", "4c", 0.1767, 0.1776, 0.6801], ["Cl", "4c", 0.1896, 0.8093, 0.7087]], "relaxed_in": "r²SCAN+U+rVV10 (U = 1.7 eV on Mn)", "starting_structure": "a calculated one from the Alexandria database"}, "values": {"filled_shells": {"Rb 4p": {"electrons_per_atom": 6.0, "centre_eV": -9.01, "lower_mark_eV": -9.0, "upper_mark_eV": -9.0}, "Mn 3d": {"electrons_per_atom": 5.0, "centre_eV": -3.76, "lower_mark_eV": -4.8, "upper_mark_eV": -1.5}, "Cl 3p": {"electrons_per_atom": 5.6, "centre_eV": -2.02, "lower_mark_eV": -3.8, "upper_mark_eV": -0.9}}, "shares_within_0.3_eV_of_the_valence_band_top_percent": {"Cl 3p": 76, "Mn 3d": 22, "the rest": 2}, "shares_within_0.3_eV_of_the_conduction_band_bottom_percent": {"Cl 3p": 59, "Mn 3d": 39, "the rest": 3}, "shares_of_the_highest_filled_state_percent": {"Cl 3p": 77, "Mn 3d": 22, "the rest": 1}, "shares_of_the_lowest_empty_state_percent": {"Cl 3p": 57, "Mn 3d": 39, "the rest": 4}, "other_spins_edge_below_the_valence_band_top_eV": 0.65, "other_spins_edge_above_the_conduction_band_bottom_eV": 2.63, "top_and_bottom_have_opposite_spins": false}, "ground_state": {"method": "r²SCAN+U+rVV10", "program": "our DFT code", "energy_above_hull_meV_per_atom": 48, "magnetic_order": "ferromagnetic", "kind_of_order_is_decided_in_this_method": false}, "notes_on_the_results": {"notes": ["The highest energy at which Rb 4p holds most of the states is −8.95 eV, and the next band begins 4.00 eV above that.", "The remaining notes are on the crystal's structure and ground state.", "The magnetic order is undecided, since the lowest states are too close to rank with confidence.", "The electrons with a U may settle in several states, and this is the lowest that a search found in this cell."]}, "run_times": {"this_property": ["Our DFT code, r²SCAN+U+rVV10 single point with density of states (9 atoms, 144 k-points, 800-point k-mesh for the density of states, spin-polarised): 55 s on 16 vCPUs (AMD EPYC)."]}}